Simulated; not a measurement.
{"formula": "InGa3O6", "space_group": "P-1", "property": "core-level shift in X-ray photoemission", "of": {"line": "In 3d", "reference": "indium, in space group 139"}, "method": {"name": "r²SCAN without spin–orbit coupling, with a core electron taken out of one atom in a supercell of 80 atoms, and the valence electrons relaxed (ΔSCF). Our own script subtracts the reference crystal's result", "program": "VASP 6.6.1, with our DFT code and pydefect 0.10.1 for a charged supercell's images", "known_error": "In our tests on 16 lines of oxides with a gap, 11 shifts were 0.4 to 1.5 eV above the measured ones, by 1.1 on average, and the others, which were Ti's and those of the narrow-gap Bi₂O₂Se, were up to 0.8 below them."}, "notes": ["The hole leaves the supercell charged. The screening part includes a correction of +0.55 eV for its periodic images, with the electrons' permittivity of 3.7 to 3.9 that our DFT code gives in r²SCAN.", "Counted from the valence band's top, as the known error's measurements of such crystals are too, a shift tells as much of that top as of the atom's charge. Counted from the Fermi level, as most spectra are, the line would lie higher by up to that top's real distance from the conduction band. The top is r²SCAN's, whose error differs between kinds of state, so a small shift between two crystals with unlike tops may be the functional's.", "A positive shift is a higher binding energy than the reference's. The initial-state part is from the level's depth in the ground state, and the screening part is positive where the hole is screened less well than in the reference. Satellites, vibrations and surfaces are left out.", "The level's depth is from the crystal's own cell, and the screening part from two runs of the supercell with the same settings, with the hole and without. There the hole's atom is a species of its own, and the others may have softer PAW files.", "The reference was calculated at its measured structure.", "The remaining notes are on the crystal's structure and ground state.", "The gap in r²SCAN is typically 20 to 30% too narrow, by our tests."], "structure": {"cell": {"a": 6.289, "b": 6.498, "c": 6.677, "alpha": 72, "beta": 61.95, "gamma": 75.79}, "sites": [["In", "2i", 0.0768, 0.3118, 0.195], ["Ga", "2i", 0.1081, 0.1729, 0.7089], ["Ga", "2i", 0.4052, 0.8117, 0.2941], ["Ga", "2i", 0.4222, 0.6883, 0.8169], ["O", "2i", 0.0628, 0.6664, 0.0614], ["O", "2i", 0.1295, 0.9665, 0.2635], ["O", "2i", 0.2392, 0.3233, 0.4042], ["O", "2i", 0.3013, 0.6778, 0.6035], ["O", "2i", 0.3683, 0.0101, 0.7688], ["O", "2i", 0.4555, 0.3527, 0.9321]], "relaxed_in": "r²SCAN", "starting_structure": "an ordered model of a disordered alloy, made by putting other elements into a structure from the Materials Project or the Crystallography Open Database and relaxing it with the learned potential PET-OMat"}, "values": {"binding_energy_from_the_valence_band_top_eV": 442.42, "binding_energy_shift_eV": -1.48, "initial_state_part_eV": -3.33, "screening_part_eV": 1.85, "counted_from": "the valence band's top", "reference_counted_from": "the Fermi level"}, "ground_state": {"method": "r²SCAN", "program": "our DFT code", "energy_above_hull_meV_per_atom": 12, "magnetic_order": "none"}, "run_times": {"this_property": ["Our DFT code, r²SCAN DFPT permittivity and Born charges with their ground state (20 atoms, 100 k-points, further k-points of its own for the field's response): 68 s on 16 vCPUs (AMD EPYC).", "pydefect, image-charge correction: 2 s on 4 vCPUs (Intel Xeon).", "Its runs, timed or not, include those on its reference."]}}